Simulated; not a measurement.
{"formula": "SrYBi2", "space_group": "R-3m", "property": "electric field gradients and quadrupole couplings", "method": {"name": "r²SCAN+rVV10", "program": "dft", "known_error": "In our tests on 74 crystals, 83 quadrupole couplings of various elements lay typically 10% from the measured ones, and within 25% four times in five, though small ones can be far off."}, "notes": ["The gradients are for atoms at rest. Vzz is the tensor's principal value of largest size. A coupling is the size of eQVzz/h, for the isotope's tabulated quadrupole moment Q (Stone, IAEA, INDC(NDS)-0833, 2021, and for Bi arXiv:2503.19488). The gradients are calculated with harder PAW data than usual, which can change the gradients at elements other than Bi by about a tenth.", "Spin–orbit coupling is left out, which can move the gradients at and beside Bi. In our tests it moved some heavy elements' by next to nothing, and Bi's in Bi₂Se₃ by over half."], "caution": "Some of these results are doubtful; see the notes after them.", "values": {"sites": {"Sr": {"Vzz_1e21_V_per_m2": -0.59, "asymmetry": 0.0, "isotope": "87Sr", "quadrupole_coupling_size_MHz": 4.38, "highest_NQR_line_MHz": 0.73}, "Y": {"Vzz_1e21_V_per_m2": -0.24, "asymmetry": 0.0}, "Bi": {"Vzz_1e21_V_per_m2": -7.05, "asymmetry": 0.0, "Vzz_axis": "along c", "isotope": "209Bi", "quadrupole_coupling_size_MHz": 72.0, "highest_NQR_line_MHz": 12.0}}}, "structure": {"cell": {"a": 4.545, "c": 23.364}, "sites": [["Sr", "3a", 0, 0, 0], ["Y", "3b", 0, 0, 0.5], ["Bi", "6c", 0, 0, 0.2419]], "relaxed_in": "r²SCAN+rVV10", "starting_structure": "a calculated one from the Alexandria database"}, "ground_state": {"method": "r²SCAN+rVV10", "program": "dft", "energy_above_hull_meV_per_atom": 94, "magnetic_order": "none"}, "notes_on_the_results": {"notes": ["By Löwdin's projections, Bi's p orbital along the axis of Vzz holds 1.30 electrons, and the two across it 1.27 each on average. These counts move charge from anions to cations, so they compare only between sites with like neighbours, and to about 0.03 electron. In our tests an imbalance of under 0.2 electron followed the gradient poorly.", "At Sr and Y, a coarser mesh of k-points may change the gradient by up to a quarter, or by 0.04 × 10²¹ V/m² where it is small."]}, "run_times": {"this_property": ["r²SCAN+rVV10 single point with electric field gradients, 2 runs (4 atoms, 800 eV cutoff): 26 s (2,916 k-points) and 95 s (8,000 k-points) on 16 vCPUs (Intel Xeon).", "r²SCAN+rVV10 single point (4 atoms, 1,728 k-points): 47 s on 4 vCPUs (Intel Xeon).", "Together these used 35 vCPU-minutes."]}}